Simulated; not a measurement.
{"formula": "TaFe9Al2", "space_group": "P4/mmm", "property": "orbital make-up of the electronic states", "method": {"name": "r²SCAN, with Löwdin's projections of the states", "program": "our DFT code", "known_error": "In our tests on 61 crystals, our DFT code and VASP agreed within 0.05 eV on a centre and 1 point on a share nine times in ten, but another choice of orbitals often changes a share by 10 to 60% of itself, and typically moves a centre by 0.1 eV, or by 0.3 for an early metal's d and 0.7 for a metal's p."}, "notes": ["Our DFT code projects the states on free atoms' orbitals, made orthogonal by Löwdin's method, and our own script averages over energy, so counts and shares are approximate.", "A shell's centre is the mean energy of the middle 80% of its filled states, over all its element's atoms, and its marks are the means around their 10% and 90% points. Its count includes its share of the bonds, so a formally empty shell has one too.", "Energies are from the Fermi level, and states are counted down to −12 eV, or −17 for Ta 5d and Al 3p. A shell may have gaps between its marks, so its centre is a mean and needn't be a level. Weight in a distant band can pull a mark far out, and the centre too.", "Densities of states are of both spins, and are converged to about 5%, except beside narrow peaks and in dips. Those at the Fermi level are averaged over about 0.1 eV, so beside a steep edge they take in its tail.", "The rest of the states lies in shells that aren't named, such as most elements' outer s, or in no orbital, as between the atoms. Most metals' empty p shells aren't projected on, so their neighbours' counts and shares take in part of that weight.", "These states are calculated without spin–orbit coupling, which would split Ta 5d.", "The remaining notes are on the crystal's structure and ground state.", "r²SCAN puts the magnetic metals Cr, Fe and Co too low in energy beside many of their compounds, so one that has been made can seem unstable, most of all where that element is among its competing phases.", "r²SCAN can give a metal moments that are too large, or that the real one lacks, and can choose the wrong order."], "structure": {"cell": {"a": 3.59, "c": 11.464}, "sites": [["Ta", "1a", 0, 0, 0], ["Fe", "1c", 0.5, 0.5, 0], ["Fe", "2e", 0, 0.5, 0.5], ["Fe", "2h", 0.5, 0.5, 0.3401], ["Fe", "4i", 0, 0.5, 0.1774], ["Al", "2g", 0, 0, 0.3384]], "relaxed_in": "r²SCAN", "starting_structure": "a guess, made by putting other elements into another crystal's structure, and relaxing or resizing it with learned potentials"}, "values": {"filled_shells": {"Ta 5d": {"electrons_per_atom": 4.1, "centre_eV": -3.28, "lower_mark_eV": -5.1, "upper_mark_eV": -1.2}, "Fe 3d": {"electrons_per_atom": 6.8, "centre_eV": -2.7, "lower_mark_eV": -4.6, "upper_mark_eV": -0.9}, "Al 3p": {"electrons_per_atom": 2.6, "centre_eV": -4.06, "lower_mark_eV": -7.0, "upper_mark_eV": -1.3}}, "states_at_the_fermi_level_per_eV_per_atom": 0.38, "mean_states_per_eV_per_atom_in_ranges_from_the_fermi_level": {"−1.5 to 0 eV": 0.83, "−0.3 to 0 eV": 0.44, "0 to 0.3 eV": 0.52, "0 to 1.5 eV": 0.92}, "shares_at_the_fermi_level_percent": {"Fe 3d": 73, "Al 3p": 11, "Ta 5d": 5, "the rest": 10}, "states_at_the_fermi_level_per_eV_per_atom_of_its_element": {"Ta 5d": 0.25, "Fe 3d": 0.37, "Al 3p": 0.26}}, "ground_state": {"method": "r²SCAN", "program": "our DFT code", "energy_above_hull_meV_per_atom": 88, "magnetic_order": "ferrimagnetic"}, "notes_on_the_results": {"notes": ["Within 1.5 eV of the Fermi level the density of states, per eV and atom and averaged over about 0.1 eV, is highest (1.31) at −1.20 eV. Within 1.5 eV of the Fermi level it is lowest (0.38) at the Fermi level."]}, "run_times": {"this_property": ["Our DFT code, r²SCAN single point with density of states (12 atoms, 300 k-points, 1,944-point k-mesh for the density of states, spin-polarised): 57 s on 16 vCPUs (Intel Xeon)."]}}